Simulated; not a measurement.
{"formula": "RbZr2(PO4)3", "space_group": "R-3c", "property": "band gap under pressure", "method": {"name": "r²SCAN, from cells of slightly less and more volume with the shape and atoms relaxed, at 0 K", "program": "dft", "known_error": "In our tests of r²SCAN on nine mostly stiff crystals without moments, the gap's dE/d ln V was on average 1.0 eV from the measured one and its dE/dP 7 meV per GPa, though a soft crystal's error per GPa can be many times that."}, "notes": ["The remaining notes are on the crystal's structure and ground state.", "The gap in r²SCAN is typically 20 to 30% too narrow, by our tests."], "structure": {"cell": {"a": 8.707, "c": 24.529}, "sites": [["Rb", "6b", 0, 0, 0], ["Zr", "12c", 0, 0, 0.1511], ["P", "18e", 0.2848, 0, 0.25], ["O", "36f", 0.0262, 0.2017, 0.9004], ["O", "36f", 0.0548, 0.2143, 0.2009]], "relaxed_in": "r²SCAN", "starting_structure": "a calculated one from the Materials Cloud three-dimensional crystals database, as copied in the data set Massive Atomic Diversity"}, "values": {"gap_slope_with_pressure_meV_per_GPa": 49.3, "gap_slope_with_log_volume_eV": -6.0, "least_direct_gap_slope_with_log_volume_eV": -5.98, "hydrostatic_bulk_modulus_GPa": 122}, "ground_state": {"method": "r²SCAN", "program": "dft", "energy_above_hull_meV_per_atom": 0, "band_gap_eV": 5.13, "magnetic_order": "none"}, "notes_on_the_results": {"notes": ["With 2% less and more volume (steps of 0.02 in ln V), and the shape and atoms relaxed, the pressure changes by +2.50 and −2.37 GPa, which is a bulk modulus of 122 GPa. Each 1% of volume changes a by 0.42% and c by 0.16%.", "The r²SCAN gap changes by +118 meV when squeezed and by −122 meV when stretched, so dE/d ln V is −6.00 eV and dE/dP is 49.3 meV per GPa.", "The least direct gap changes by +117 meV when squeezed and by −122 meV when stretched, so its dE/d ln V is −5.98 eV and its dE/dP is 49.1 meV per GPa."]}, "run_times": {"this_property": ["r²SCAN relaxation in a fixed cell, 7 runs (36 atoms, 108 k-points): from 16 s (2 steps) to 33 s (7 steps) on 16 vCPUs (AMD EPYC), summing to 2.7 min.", "r²SCAN single point with band energies, 3 runs (36 atoms, 25 k-points, bands at 27 k-points): 12 to 15 s each on 16 vCPUs (AMD EPYC), summing to 39 s.", "Together these used 53 vCPU-minutes."]}}